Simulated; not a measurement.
{"formula": "Cd2TeSe", "space_group": "R3m", "property": "orbital make-up of the electronic states", "method": {"name": "r²SCAN+rVV10, with Löwdin's projections of the states", "program": "our DFT code", "known_error": "In our tests on 61 crystals, our DFT code and VASP agreed within 0.05 eV on a centre and 1 point on a share nine times in ten, but another choice of orbitals often changes a share by 10 to 60% of itself, and typically moves a centre by 0.1 eV, or by 0.3 for an early metal's d and 0.7 for a metal's p."}, "notes": ["Our DFT code projects the states on free atoms' orbitals, made orthogonal by Löwdin's method, and our own script averages over energy, so counts and shares are approximate.", "A shell's centre is the mean energy of the middle 80% of its filled states, over all its element's atoms, and its marks are the means around their 10% and 90% points. Its count includes its share of the bonds, so a formally empty shell has one too.", "In our tests against measurement (in arXiv:1505.05245 and arXiv:2007.11150), r²SCAN put the d states of Zn and Cd 1.6 to 3.2 eV too high.", "Energies are from the valence-band top, and states are counted down to −17 eV. A shell may have gaps between its marks, so its centre is a mean and needn't be a level. Weight in a distant band can pull a mark far out, and the centre too.", "The shares of the highest filled and the lowest empty state are means over any states that are degenerate with them. Those within 0.3 eV can differ, since a flatter band nearby can outweigh that state.", "These states are calculated without spin–orbit coupling, which would split Se 4p and Te 5p.", "The remaining notes are on the crystal's structure and ground state.", "Without spin–orbit coupling, a narrow gap in r²SCAN+rVV10 of a compound of Sb, Te, Hg or Tl can be too wide as well as too narrow.", "With spin–orbit coupling a gap in r²SCAN+rVV10 is usually too narrow, so it needn't be nearer the real one than the gap without."], "caution": "Some of these results are doubtful; see the notes after them.", "values": {"filled_shells": {"Cd 4d": {"electrons_per_atom": 10.0, "centre_eV": -8.34, "lower_mark_eV": -8.6, "upper_mark_eV": -8.0}, "Te 5s": {"electrons_per_atom": 1.9, "centre_eV": -10.79, "lower_mark_eV": -11.2, "upper_mark_eV": -7.0}, "Te 5p": {"electrons_per_atom": 5.1, "centre_eV": -1.99, "lower_mark_eV": -4.5, "upper_mark_eV": -0.6}, "Se 4p": {"electrons_per_atom": 5.2, "centre_eV": -2.49, "lower_mark_eV": -4.8, "upper_mark_eV": -1.2}}, "shares_within_0.3_eV_of_the_valence_band_top_percent": {"Te 5p": 83, "Se 4p": 9, "Cd 4d": 4, "the rest": 3}, "shares_within_0.3_eV_of_the_conduction_band_bottom_percent": {"Te 5p": 7, "Te 5s": 7, "Se 4p": 6, "the rest": 79}, "shares_of_the_highest_filled_state_percent": {"Te 5p": 83, "Se 4p": 10, "Cd 4d": 4, "the rest": 2}, "shares_of_the_lowest_empty_state_percent": {"Te 5s": 9, "Te 5p": 2, "the rest": 88}}, "structure": {"cell": {"a": 4.462, "c": 21.862}, "sites": [["Cd", "3a", 0, 0, 0], ["Cd", "3a", 0, 0, 0.4894], ["Te", "3a", 0, 0, 0.6184], ["Se", "3a", 0, 0, 0.1207]], "relaxed_in": "r²SCAN+rVV10", "starting_structure": "a calculated one from the Alexandria database"}, "ground_state": {"method": "r²SCAN+rVV10", "program": "our DFT code", "energy_above_hull_meV_per_atom": 19, "magnetic_order": "none"}, "notes_on_the_results": {"notes": ["The rest of the states lies in shells that aren't named, such as most elements' outer s, or in no orbital, as between the atoms. At the conduction-band bottom it is so large that the named shells are a poor description. Most metals' empty p shells aren't projected on, so their neighbours' counts and shares take in part of that weight."]}, "run_times": {"this_property": ["Our DFT code, r²SCAN+rVV10 single point with density of states (4 atoms, 8×8×8 k-mesh, 15×15×15 k-mesh for the density of states): 21 s on 16 vCPUs (AMD EPYC)."]}}